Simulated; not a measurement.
{"formula": "C18H8N5S2", "space_group": "P2_1/m", "property": "electric field gradients and quadrupole couplings", "method": {"name": "r²SCAN+rVV10", "program": "dft", "known_error": "In our tests on 74 crystals, none a known magnet or with a U, 83 quadrupole couplings lay typically 10% from the measured ones, but small ones can be far off, and in four salts with nearly degenerate d orbitals Fe's Mössbauer splittings were mostly 1.6 to 3 times too large."}, "notes": ["The gradients are for atoms at rest. Vzz is the tensor's principal value of largest size. A coupling is the size of eQVzz/h, for the isotope's tabulated quadrupole moment Q (Stone, IAEA, INDC(NDS)-0833, 2021). A site's number counts its element's sites in the structure's order.", "The gradients are those of the magnetic state, whose order, uneven filling of the orbitals or slight distortion can give a site a gradient or an asymmetry that the structure's symmetry forbids. Where it makes a site's atoms differ, the largest is given. An NQR line leaves out the hyperfine field of that order, which would split it.", "Our tests had no ²H, and no ¹⁴N in a molecule. Where water or a CH₃, NH₃ or NH₄ group turns, a measured coupling is an average, and can be far smaller.", "The remaining notes are on the crystal's structure and ground state.", "Without a U, r²SCAN+rVV10 can turn an insulating salt or complex with moments into a metal."], "caution": "Some of these results are doubtful; see the notes after them.", "values": {"sites": {"C1": {"Vzz_1e21_V_per_m2": 1.84, "asymmetry": 0.93}, "C2": {"Vzz_1e21_V_per_m2": 3.3, "asymmetry": 0.38}, "C3": {"Vzz_1e21_V_per_m2": 3.18, "asymmetry": 0.33}, "C4": {"Vzz_1e21_V_per_m2": 1.54, "asymmetry": 0.46}, "C5": {"Vzz_1e21_V_per_m2": -3.5, "asymmetry": 0.08}, "C6": {"Vzz_1e21_V_per_m2": -3.38, "asymmetry": 0.05}, "C7": {"Vzz_1e21_V_per_m2": 2.87, "asymmetry": 0.4}, "C8": {"Vzz_1e21_V_per_m2": -2.23, "asymmetry": 0.35}, "C9": {"Vzz_1e21_V_per_m2": 3.44, "asymmetry": 0.08}, "C10": {"Vzz_1e21_V_per_m2": 3.17, "asymmetry": 0.37}, "C11": {"Vzz_1e21_V_per_m2": 2.77, "asymmetry": 0.53}, "H1": {"Vzz_1e21_V_per_m2": 2.84, "asymmetry": 0.07, "isotope": "2H", "quadrupole_coupling_size_MHz": 0.197, "highest_NQR_line_MHz": 0.151}, "H2": {"Vzz_1e21_V_per_m2": 2.79, "asymmetry": 0.08, "isotope": "2H", "quadrupole_coupling_size_MHz": 0.193, "highest_NQR_line_MHz": 0.148}, "H3": {"Vzz_1e21_V_per_m2": 2.81, "asymmetry": 0.07, "isotope": "2H", "quadrupole_coupling_size_MHz": 0.194, "highest_NQR_line_MHz": 0.149}, "H4": {"Vzz_1e21_V_per_m2": 2.86, "asymmetry": 0.08, "isotope": "2H", "quadrupole_coupling_size_MHz": 0.197, "highest_NQR_line_MHz": 0.152}, "N1": {"Vzz_1e21_V_per_m2": -7.26, "asymmetry": 0.7, "Vzz_axis": "at 58° to its shortest bond (to S)", "isotope": "14N", "quadrupole_coupling_size_MHz": 3.59, "highest_NQR_line_MHz": 3.32}, "N2": {"Vzz_1e21_V_per_m2": -7.6, "asymmetry": 0.34, "Vzz_axis": "towards a neighbouring C", "isotope": "14N", "quadrupole_coupling_size_MHz": 3.75, "highest_NQR_line_MHz": 3.14}, "N3": {"Vzz_1e21_V_per_m2": -7.14, "asymmetry": 0.52, "Vzz_axis": "towards a neighbouring C", "isotope": "14N", "quadrupole_coupling_size_MHz": 3.53, "highest_NQR_line_MHz": 3.11}, "S": {"Vzz_1e21_V_per_m2": 18.9, "asymmetry": 0.21, "isotope": "33S", "quadrupole_coupling_size_MHz": 31.7, "highest_NQR_line_MHz": 16.0}}}, "structure": {"cell": {"a": 3.693, "b": 12.375, "c": 16.222, "beta": 97.47}, "sites": [["C", "2e", 0.1206, 0.25, 0.2761], ["C", "2e", 0.2878, 0.25, 0.2024], ["C", "2e", 0.6117, 0.25, 0.0542], ["C", "2e", 0.7804, 0.25, 0.9812], ["C", "4f", 0.0289, 0.1533, 0.314], ["C", "4f", 0.1299, 0.6541, 0.0584], ["C", "4f", 0.3691, 0.1513, 0.1638], ["C", "4f", 0.3979, 0.1929, 0.6493], ["C", "4f", 0.4565, 0.6932, 0.4896], ["C", "4f", 0.4732, 0.6511, 0.9076], ["C", "4f", 0.4701, 0.1353, 0.5791], ["H", "4f", 0.3009, 0.0751, 0.1908], ["H", "4f", 0.4115, 0.5748, 0.9356], ["H", "4f", 0.394, 0.6503, 0.5441], ["H", "4f", 0.4719, 0.0479, 0.5802], ["N", "2e", 0.2776, 0.25, 0.7936], ["N", "4f", 0.0486, 0.5776, 0.0931], ["N", "4f", 0.0494, 0.5735, 0.6548], ["S", "4f", 0.3152, 0.1389, 0.7433]], "relaxed_in": "r²SCAN+rVV10", "starting_structure": "a measured one from the Crystallography Open Database"}, "ground_state": {"method": "r²SCAN+rVV10", "program": "dft", "energy_above_hull_meV_per_atom": 371, "magnetic_order": "ferromagnetic", "kind_of_order_is_decided_in_this_method": false}, "notes_on_the_results": {"notes": ["By Löwdin's projections, N1's p orbital along the axis of Vzz holds 1.57 electrons, and the two across it 1.21 each on average; N2's p orbital along the axis of Vzz holds 1.49 electrons, and the two across it 1.12 each on average; N3's p orbital along the axis of Vzz holds 1.49 electrons, and the two across it 1.14 each on average. These counts move charge from anions to cations, so they compare only between sites with like neighbours, and to about 0.03 electron. In our tests such counts followed large changes of a gradient, but not always those of about 10%.", "At C1, C2, C3, C4, C5, C6, C7, C8, C9, C10, C11, H1, H2, H3, H4 and S, a coarser mesh of k-points may change the gradient by up to a quarter, or by 0.04 × 10²¹ V/m² where it is small.", "Where the asymmetry is near 1, Vzz's sign and axis say little.", "The remaining notes are on the crystal's structure and ground state.", "Its volume ends 6% smaller than in the measured structure from which it began. The calculation leaves out thermal and zero-point expansion.", "The magnetic order is undecided, since no order with opposed spins was tried. DFT often gives a metal weak moments that the real one lacks, so this one's may not be real.", "The ground state's Fermi level lies about 0.2 eV above a gap of about 0.9 eV, with 2 electrons between them for every 66 atoms, and about 0.9 eV below a gap of about 1.5 eV, with 6 holes between them for every 66 atoms."]}, "run_times": {"this_property": ["r²SCAN+rVV10 single point with electric field gradients, 2 runs (66 atoms, spin-polarised): 69 s (72 k-points) and 91 s (168 k-points) on 16 vCPUs (AMD EPYC).", "r²SCAN+rVV10 single point (66 atoms, 126 k-points, spin-polarised): 6.1 min on 16 vCPUs (Intel Xeon).", "Together these used 2.3 vCPU-hours."]}}